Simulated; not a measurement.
{"material": "amorphous SiO₂/largely crystalline HfO₂ with an oxide layer of 75% Tb and 25% Pr", "family": "dipole layers between amorphous silica and largely crystalline hafnia", "design": {"dopant": "Pr", "codopant": "Tb", "share": 75}, "added_cations_1e14_per_cm2": {"Pr": 1.81, "Tb": 5.44}, "method": "Learned potentials made this structure. NEP89 quenched the two films, and PET-MAD relaxed them, and then, with every mass set to 25 u, melted the middle of the stack at 5000 K, held it at 3200 K for 4.5 ps, cooled it to 1400 K in 9 ps and then to 100 K, and relaxed it. r²SCAN in our DFT code at 500 eV (PAW, Γ point, dipole correction) then relaxed it for up to 12 steps, towards 0.12 eV/Å. Atoms tagged 0 stayed where the potentials put them, and those tagged 2 moved as one body. The undoped stacks' and crystalline oxides' values were calculated beforehand in our DFT code, with the same PAW files. A threshold shift is the vacuum step of a blank, which is the same stack with a layer of HfO₂, less this stack's. The learned potential is poor for open 4f shells, so it melted La in place of Pr, and only the DFT relaxation tells the two apart. There Pr is trivalent, with its 4f electrons held in the core, so their levels are left out of the gap. The learned potential is poor for open 4f shells, so it melted Y in place of Tb, and only the DFT relaxation tells the two apart. There Tb is trivalent, with its 4f electrons held in the core, so their levels are left out of the gap.", "check_against_measurements": {"summary": "This method missed its check against measured shifts twice. At first, against the stack with no layer, only three of La, Al, Y, Mg and Sc had the right sign, where four were asked. The blank was brought in after that, and Ti, Ta, Sr and three lanthanides were tried, the last with Y standing in for them in the melt. Differences between layers were then 0.32 V off (root mean square), where 0.25 was allowed and predicting no change gives 0.44. Against the blank, ten of the 11 shifts were too negative, and two of the three measured as positive weren't reproduced. The most negative shift was about twice the largest reported for it, and for the four new elements with negative measured shifts, differences were no better than predicting none. So the check supports a large change's direction, and not its size. Most measured doses are unknown, and two values are inferred from abstracts. The other elements, and the gap, thickness and energy, are unchecked.", "properties": {"threshold shift": {"bar": "missed, with differences between layers 0.32 V off, where 0.25 was allowed and predicting no change gives 0.44, and two of three measured positive shifts not reproduced", "least_change_taken_as_resolved": "0.75 V"}}}, "limits": "There is no silicon channel, gate metal or fixed charge, and the layer was put at the interface by hand. The potentials have no explicit long-range electrostatics. PET-MAD's energies favour large dipoles more than r²SCAN's do, so it probably exaggerates differences between layers. The slab's free faces can set its gap. The melt's height is fixed by an assumed volume for each oxide, which the added thickness mostly repeats.", "caution": "Some of these results are doubtful; see the notes after them.", "zero_of_the_shifts": "The blank only adds HfO₂ to HfO₂, which should shift nothing, yet its vacuum step lies 0.26 ± 0.05 V from that of the stack with no layer, for an unknown cause. So the zero of these shifts is unsure by about that much, and those from the blank were mostly more negative than the measured ones.", "cells": 128, "threshold_shift_V": {"mean": -0.464, "standard_error": 0.074}, "added_thickness_angstrom": {"mean": 2.646, "standard_error": 0.024}, "slab_gap_r2SCAN_plus_HSE06_opening_eV": {"mean": 4.979, "standard_error": 0.046}, "energy_per_cation_from_crystalline_oxide_eV": {"mean": -0.194, "standard_error": 0.029}, "single_cells_shifts_V": [-0.04, -0.28, -2.24, -0.42, -0.56, 0.56, 0.9, -1.11, -0.99, -0.64, -0.52, 0.03, -2.14, -1.15, 0.62, -0.21, -1.34, -1.03, 0.77, -0.52, 0.13, 0.35, 0.11, -1.23, -1.14, 0.54, -0.7, 0.13, -1.3, -0.75, -0.41, -3.27, -0.58, 0.22, 0.43, -0.86, -0.91, -0.75, 0.15, -0.13, 0.43, 0.15, -1.03, -1.18, -0.11, 0.39, 1.81, 0.99, -0.58, -1.17, -1.31, -0.07, -0.51, 1.7, 0.07, -0.37, -1.16, -0.99, -0.05, -1.0, 0.5, 0.09, 0.04, 0.48, 0.19, -1.34, 0.81, 0.96, -1.62, 0.52, -1.09, -0.1, 1.01, -0.19, -1.05, -0.46, -0.81, -0.93, -1.1, -0.84, -1.25, -1.82, -0.25, -1.01, -0.25, -1.18, -1.47, 0.5, -1.6, -1.01, 0.08, -0.99, -0.07, -0.73, -1.33, 0.55, -1.21, -0.39, -1.7, -2.13, -1.31, -0.28, -0.08, -0.31, 0.46, -1.07, 0.08, -0.66, 0.25, -0.16, -1.55, -0.6, -0.49, -0.81, 2.12, -1.63, -0.36, -1.11, -1.02, -0.67, 0.28, -0.21, -0.02, -0.75, -1.16, -0.12, -0.94, -0.77], "report": "Means over 128 cells, each ± its standard error. Learned potentials melted, quenched and relaxed them, and r²SCAN relaxed their middles further.\nThreshold shift from the blank: −0.46 ± 0.07 V. Single cells scatter by 0.84 V, with quartiles of −1.05, −0.52 and +0.08 V.\nThat is a dipole of −0.17 ± 0.03 D for each added cation, counted positive where the hafnia's side is positive.\nFrom the stack with no layer, the shift would be −0.20 ± 0.07 V. The check against measurements didn't settle which zero is better.\nFormal ionic charges on the same atoms, with no electronic screening, would give −0.74 ± 0.32 V from the blank.\nIn 4 of the cells, HSE06 at fixed atoms moves the shift by −0.03 ± 0.03 V. That isn't included.\nNo measured shift was compared for Pr.\nNo measured shift was compared for Tb.\nPr: effective coordination number 5.4, with Pr–O bonds of 2.41 Å. Of its oxygens, 50% also bind Si and 53% Hf. Its depths have a standard deviation of 2.1 Å.\nTb: effective coordination number 5.3, with Tb–O bonds of 2.28 Å. Of its oxygens, 47% also bind Si and 57% Hf. Its depths have a standard deviation of 2.1 Å.\nAgainst the stack with no layer, Si–O–Si bridges change by −3.0 ± 0.2 a cell, and oxygens on just one Si by +6.0 ± 0.4. Against the blank, whose HfO₂ itself opens about two bridges, they change by −0.9 ± 0.2 and +1.9 ± 0.4.\nThickness added to the stack with no layer: +2.65 ± 0.02 Å. The melt was held 2.79 Å taller, by an assumed 38.5 Å³ for each added cation with its oxygen, so this thickness mostly repeats an input.\nGap of the whole slab: 4.98 ± 0.05 eV, against 5.09 in the blank. It is r²SCAN's mean of 3.97 eV, plus the 1.01 eV that HSE06 adds in 4 of the cells.\nIn r²SCAN the highest filled state lies 95% on O, with 22% in the two unmelted outer layers. In r²SCAN the lowest empty state lies 47% on O, 40% on Hf, with 56% in the two unmelted outer layers. A state's shares are as our DFT code divides it among the atoms, and another division would give other shares.\nEnergy to take in a cation from Pr₂O₃ (space group 206, relaxed in r²SCAN in VASP) and Tb₂O₃ (space group 206, relaxed in r²SCAN in VASP): −0.19 ± 0.03 eV. It includes what the fast quench leaves in the glass.\nThe learned potential is poor for open 4f shells, so it melted La in place of Pr, and only the DFT relaxation tells the two apart. There Pr is trivalent, with its 4f electrons held in the core, so their levels are left out of the gap.\nThe learned potential is poor for open 4f shells, so it melted Y in place of Tb, and only the DFT relaxation tells the two apart. There Tb is trivalent, with its 4f electrons held in the core, so their levels are left out of the gap.\nr²SCAN's root mean square force on the melted atoms was 0.22 eV/Å before it relaxed them. The largest force left in a cell has a median of 0.11 eV/Å, and is at most 4.47.", "notes_on_the_results": {"known_limit": "Where our DFT code holds a lanthanide's 4f shell in the core, it uses pslibrary's PAW files with an added f projector. That projector was set by agreement with VASP, so a repeat in VASP isn't wholly independent. "}, "run_times": ["melt and quench of 2 cells with the learned potential PET-MAD, 64 runs (164 atoms): 2,642 to 5,636 s each on 4 vCPUs (AMD EPYC, Intel Xeon).", "r²SCAN relaxation in our DFT code, 128 runs (164 atoms): 145 to 1,518 s each on 16 vCPUs (AMD EPYC, Intel Xeon).", "HSE06 single point in our DFT code, 4 runs (164 atoms): 459 to 726 s each on 16 vCPUs (AMD EPYC)."]}